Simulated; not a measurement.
{"formula": "Pd8SiBi2", "space_group": "C2/m", "property": "Bader charges", "method": {"name": "r²SCAN, with Bader's analysis of the density", "program": "our DFT code", "known_error": "In our tests on over 100 crystals, our DFT code's and VASP's mean charges of an element differed by 0.01 e in the median, and by about 0.3 e at most, in perchlorates, where our DFT code's match a calculation with all the electrons."}, "notes": ["Sites are numbered by element in the order of the structure's list, and are given only where an element's atoms differ by 0.05 e or more.", "A Bader charge is not an oxidation state: in a salt it's usually smaller, and in an alloy it also counts how the atoms share the space.", "Our own script averages the atoms' charges, and gives any maximum of the density on a bond between two like atoms of a non-metal or metalloid to those atoms.", "Electrons between the atoms, as in an electride, count as an atom's unless the density has a maximum there.", "The values leave out spin–orbit coupling."], "values": {"mean_charges_e": {"Pd": -0.29, "Si": 1.19, "Bi": 0.56}, "charges_of_unlike_sites_e": {"Pd1": -0.36, "Pd2": -0.38, "Pd3": -0.2, "Pd4": -0.21}, "mean_basin_volumes_Å3": {"Pd": 17.2, "Si": 9.5, "Bi": 19.4}}, "structure": {"cell": {"a": 14.871, "b": 4.517, "c": 5.976, "beta": 112.26}, "sites": [["Pd", "4i", 0.1159, 0, 0.3913], ["Pd", "4i", 0.1371, 0, 0.9013], ["Pd", "4i", 0.3109, 0, 0.7859], ["Pd", "4i", 0.493, 0, 0.2217], ["Si", "2a", 0, 0, 0], ["Bi", "4i", 0.3219, 0, 0.3216]], "relaxed_in": "r²SCAN", "starting_structure": "a calculated one from the Alexandria database"}, "ground_state": {"method": "r²SCAN", "program": "our DFT code", "energy_above_hull_meV_per_atom": 54, "magnetic_order": "none"}, "run_times": {"this_property": ["Our DFT code, r²SCAN single point with Bader charges (11 atoms, 480 k-points): 26 s on 16 vCPUs (AMD EPYC)."]}}